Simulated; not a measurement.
{"title": "Infrared bands before and after a step. PH₃(g) + H* → PH₂* + H₂(g), at a surface P atom on H-covered In₀.₅Ga₀.₅P(001)-2×2", "sort": "exchange with a surface group", "process": "epitaxy on In₀.₅Ga₀.₅P from the vapour, or its doping, pretreatment or contamination", "equation": "PH₃(g) + H* → PH₂* + H₂(g)", "surface": "H-covered In₀.₅Ga₀.₅P(001)-2×2: rows of P dimers. One atom of each dimer bears H. The site is a surface P atom. In the equation, * marks a group on the surface.", "molecules": ["phosphine"], "series": [{"series": "exchange with a surface group, as the crystal changes (reaction: PH₃(g) + H* → PH₂* + H₂(g); face: (001)-2×2; cover of the other sites: H; at a surface P atom)", "what_changes": "the crystal", "here": "In₀.₅Ga₀.₅P"}, {"series": "exchange with a surface group, as the reaction changes (crystal: In₀.₅Ga₀.₅P; face: (001)-2×2; cover of the other sites: H; at a surface P atom)", "what_changes": "the reaction", "here": "PH₃(g) + H* → PH₂* + H₂(g)"}], "method": {"structures": "The slab has 7 atomic layers, and was built at the weighted mean of the r²SCAN+rVV10 lattice constants of GaP and InP. Its atoms are in one fixed random arrangement, apart from the site's, and other arrangements would give other values. Its lowest two layers are held, as is the underside's ending of H on three dangling bonds in four. The top's reconstruction and cover were chosen, and weren't tested against others. A learned potential (or in a few steps a rule) proposed the step's product, and r²SCAN+rVV10 in our DFT code relaxed it and the surface before the step. Lower forms may exist. The periodic cell is 11.32 by 11.32 Å at 90°, with about 10 Å of vacuum along z. For this record each method relaxed all but the 28 held atoms again, in that same cell, by our quasi-Newton optimiser on VASP's forces, to 0.015 eV/Å unless a doubt says otherwise.", "dft": "Plane-wave PAW DFT in VASP 6.6.1, with a cutoff of 520 eV, a 2×2 mesh of k-points shifted from Γ by 0.5 and 0.5 of a step, Gaussian smearing of 0.02 eV, a dipole correction, and no spin unless a note says so. A value is r²SCAN+rVV10's unless it names another method.", "vibrations": "Each method's force constants are from central differences of its forces, at ±0.03 Å, or ±0.015 Å for an H on C, N, O, F or another H. Only the atoms whose positions are listed move: the added and the reacting groups, some other groups whose bond to H the step stretches, shortens or turns, and some of the atoms that hold them. The others are held in place, and atoms that a translation of the slab relates share their constants.", "bands": "A band gathers nearby modes with one assignment, and gives their summed intensity and their mean wavenumber, weighted by the intensities of r²SCAN+rVV10's modes. Another method's modes, and those with every moving H replaced by D, are matched by overlap, and left out where that is poor. Modes under 300 cm⁻¹ aren't given, nor the slab's own, nor most that are dark because like groups move out of phase. A band's coupling is the kinetic energy that the held neighbours would have as free masses, as a share of its own. It's stated from 4%, where the band is less sure, and the band is left out from 8%, or from 30% for a ligand's own motion. Some that are given still lie among the slab's own phonons, and would mix with them.", "assignments": "Our code makes the assignments, by each bond's share of the potential energy and the bends' kinetic energies. Shares are rough for bends, and for bonds in a ring or a bridge, so a name with a share under half is unsure too. “On” lists a group's bonded neighbours, and a dash says nothing of a bond's order. Symmetric and antisymmetric compare a bridge's bonds to like atoms, and otherwise the like bonds of the atom that is named first. A force constant is the Cartesian one between the bond's two atoms, along the bond, and not a valence one.", "intensities": "An intensity is the usual double-harmonic one, per mole of cells, for only the named directions of the field. The normal one is from the slope of the whole cell's dipole, so it includes the slab's screening, and is that for a field in the vacuum. That slope is found from the forces in fields of ±0.1 V/Å. The in-plane one sums both directions, from PBEsol's Born charges by perturbation theory, with no dipole correction. These are rough on so few k-points, and what their sum misses zero by is taken off the slab's own heavy atoms. ", "anharmonicity": "“With anharmonicity” is an estimate for stretches of H, which takes each bond as a Morse oscillator whose exponent is from DFT's forces at ±0.06 Å, with one exponent for all of a carbon's H. It's rough for hydrogen-bonded groups."}, "known_errors": ["Against 31 measured bands of groups on semiconductors, r²SCAN+rVV10's wavenumbers (with anharmonicity for stretches of H, and otherwise harmonic) are a median 0.6% off, or 12 cm⁻¹, with 12 too high. 30 are within 6%, and the worst is 7% off. Of 23 differences of 20 cm⁻¹ or more between like bands, 23 have the right sign, and their median error is 30%. That passed our marks, which were a median of 2.5%, nine in ten within 6%, four signs in five, and differences to 50%.", "Intensities weren't checked on surfaces. In 21 measured bands of 8 small gases, r²SCAN+rVV10's are a median 18% off, and lie between 0.7 and 1.6 times the measured ones, which are themselves unsure by 10 to 20%.", "On 10 structures, letting one more shell of atoms move moved the bands above 1200 cm⁻¹ by a median of under 0.1% (at most 0.9%), and moved or split the lower ones by a median 0.7% (at most 7.4%). The former's intensities of over 10 km/mol changed by a median of under 1% (at most 87%).", "On 10 structures, a cutoff of 800 eV with finer grids (or on a metal a finer k-mesh and semicore shells) moved the bands above 1200 cm⁻¹ by a median 0.4% (at most 0.9%), and moved or split the lower ones by a median 0.2% (at most 2.1%). The former's intensities of over 10 km/mol changed by a median 3% (at most 25%).", "Wavenumbers are unscaled, and are for this one structure at rest, with its periodic images moving in phase. Overtones, Fermi resonances, line widths, temperature, other conformers and sites, and coupling to groups that are held are all left out."], "before_the_step": {"moving_atoms": "PH", "modes_given": "3 of 6", "bands": [{"assignment": "P–H stretch of PH on Ga, In and P", "at": "P4", "modes": 1, "harmonic_per_cm": {"r²SCAN+rVV10": 2398, "rev-vdW-DF2": 2306, "PBEsol": 2325}, "with_anharmonicity_per_cm": 2305, "harmonic_with_D_per_cm": 1723, "normal_intensity_km_per_mol": {"r²SCAN+rVV10": 1.8, "rev-vdW-DF2": 2.5, "PBEsol": 1.4}, "bond_Å": {"r²SCAN+rVV10": 1.414, "rev-vdW-DF2": 1.427, "PBEsol": 1.428}, "force_constant_eV_per_Å2": 20.3}, {"assignment": "bend of PH on Ga, In and P", "at": "P4", "modes": 1, "harmonic_per_cm": {"r²SCAN+rVV10": 753, "rev-vdW-DF2": 719, "PBEsol": 717}, "harmonic_with_D_per_cm": 544, "normal_intensity_km_per_mol": {"r²SCAN+rVV10": 0.1, "rev-vdW-DF2": 0.1, "PBEsol": 0.1}}, {"assignment": "bend of PH on Ga, In and P", "at": "P4", "modes": 1, "harmonic_per_cm": {"r²SCAN+rVV10": 591, "rev-vdW-DF2": 569, "PBEsol": 565}, "harmonic_with_D_per_cm": 437, "normal_intensity_km_per_mol": {"r²SCAN+rVV10": 0.0, "rev-vdW-DF2": 0.0, "PBEsol": 0.0}}], "agreement": "rev-vdW-DF2's wavenumbers lie a mean 4.0% below r²SCAN+rVV10's, and it agrees on the order of 1 of 1 pair of bands 20 to 200 cm⁻¹ apart. PBEsol's wavenumbers lie a mean 4.1% below r²SCAN+rVV10's, and it agrees on the order of 1 of 1 pair of bands 20 to 200 cm⁻¹ apart.", "positions_Å": "P4 6.30 4.95 13.83; H71 6.51 4.58 15.18"}, "after_the_step": {"moving_atoms": "P₂H₂", "modes_given": "6 of 12", "bands": [{"assignment": "antisymmetric P–H stretch of PH₂ on P", "at": "P73", "modes": 1, "harmonic_per_cm": {"r²SCAN+rVV10": 2377, "rev-vdW-DF2": 2291, "PBEsol": 2309}, "with_anharmonicity_per_cm": 2286, "harmonic_with_D_per_cm": 1710, "normal_intensity_km_per_mol": {"r²SCAN+rVV10": 1.1, "rev-vdW-DF2": 0.8, "PBEsol": 1.1}, "bond_Å": {"r²SCAN+rVV10": 1.421, "rev-vdW-DF2": 1.434, "PBEsol": 1.435}, "force_constant_eV_per_Å2": 19.8}, {"assignment": "symmetric P–H stretch of PH₂ on P", "at": "P73", "modes": 1, "harmonic_per_cm": {"r²SCAN+rVV10": 2365, "rev-vdW-DF2": 2279, "PBEsol": 2294}, "with_anharmonicity_per_cm": 2273, "harmonic_with_D_per_cm": 1696, "bond_Å": {"r²SCAN+rVV10": 1.421, "rev-vdW-DF2": 1.434, "PBEsol": 1.435}, "force_constant_eV_per_Å2": 19.8}, {"assignment": "scissor of PH₂ on P", "at": "P73", "modes": 1, "harmonic_per_cm": {"r²SCAN+rVV10": 1092, "rev-vdW-DF2": 1060, "PBEsol": 1039}, "harmonic_with_D_per_cm": 785, "in_plane_intensity_km_per_mol": {"PBEsol": 1.7}}, {"assignment": "rock of PH₂ on P", "at": "P73", "modes": 1, "harmonic_per_cm": {"r²SCAN+rVV10": 747, "rev-vdW-DF2": 715, "PBEsol": 708}, "harmonic_with_D_per_cm": 544, "normal_intensity_km_per_mol": {"r²SCAN+rVV10": 0.0, "rev-vdW-DF2": 0.0, "PBEsol": 0.1}}, {"assignment": "wag of PH₂ on P", "at": "P73", "modes": 1, "harmonic_per_cm": {"r²SCAN+rVV10": 716, "rev-vdW-DF2": 692, "PBEsol": 676}, "harmonic_with_D_per_cm": 534, "normal_intensity_km_per_mol": {"r²SCAN+rVV10": 0.7, "rev-vdW-DF2": 0.8, "PBEsol": 0.8}, "in_plane_intensity_km_per_mol": {"PBEsol": 1.8}}, {"assignment": "P–P stretch of PH₂ on P", "at": "P73", "modes": 1, "harmonic_per_cm": {"r²SCAN+rVV10": 468, "rev-vdW-DF2": 446, "PBEsol": 459}, "harmonic_with_D_per_cm": 467, "normal_intensity_km_per_mol": {"r²SCAN+rVV10": 0.1, "rev-vdW-DF2": 0.1, "PBEsol": 0.0}, "bond_Å": {"r²SCAN+rVV10": 2.186, "rev-vdW-DF2": 2.206, "PBEsol": 2.193}, "force_constant_eV_per_Å2": 9.8}], "agreement": "rev-vdW-DF2's wavenumbers lie a mean 3.8% below r²SCAN+rVV10's, and it agrees on the order of 1 of 1 pair of bands 20 to 200 cm⁻¹ apart. PBEsol's wavenumbers lie a mean 3.9% below r²SCAN+rVV10's, and it agrees on the order of 1 of 1 pair of bands 20 to 200 cm⁻¹ apart.", "positions_Å": "P2 10.45 0.79 13.86; P73 9.69 1.28 15.85; H75 10.96 1.50 16.46; H76 9.58 -0.05 16.32"}, "difference_spectrum": {"about": "r²SCAN+rVV10's harmonic spectrum of the moving groups alone, after the step less before, for a field along the normal, with Gaussian lines 20 cm⁻¹ wide at half height. These are its largest peaks above 950 cm⁻¹ that come from the bands given, each as the km/mol of one line of the same height. A band that only shifts makes a loss beside a gain, though one of the two can be too low or too weak to be listed. Gases aren't included. Nor are any groups that were held, whose intensities can change by as much or more, as an adsorbate screens or turns them.", "peaks": [{"per_cm": 2399, "loss": 1.8, "mostly": "P–H stretch of PH on Ga, In and P"}, {"per_cm": 2365, "mostly": "symmetric P–H stretch of PH₂ on P"}, {"per_cm": 1092, "mostly": "scissor of PH₂ on P"}], "held_groups": "By PBEsol's forces in fields of ±0.1 V/Å, and with each bond as a local mode, the held bonds' stretches' summed normal intensity goes from 6 to 6 km/mol for 3 P–H."}, "run_times": ["r²SCAN+rVV10 relaxation in VASP, after a rough warm-up in PBEsol, 2 runs (72 to 74 atoms): 1,545 to 1,693 s each on 32 vCPUs (Intel Xeon).", "r²SCAN+rVV10 force constants and dipole derivatives by finite differences in VASP, after a rough warm-up in PBEsol, 2 runs (72 to 74 atoms): 3,238 to 7,050 s each on 32 vCPUs (AMD EPYC, Intel Xeon).", "r²SCAN+rVV10 forces in two fields along the normal in VASP, after a rough warm-up in PBEsol, 2 runs (72 to 74 atoms): 594 to 1,219 s each on 32 vCPUs (AMD EPYC).", "rev-vdW-DF2 relaxation in VASP, after a rough warm-up in PBEsol, 2 runs (72 to 74 atoms): 1,680 to 1,883 s each on 16 vCPUs (AMD EPYC, Intel Xeon).", "rev-vdW-DF2 force constants and dipole derivatives by finite differences in VASP, after a rough warm-up in PBEsol, 2 runs (72 to 74 atoms): 3,741 to 8,009 s each on 16 vCPUs (AMD EPYC, Intel Xeon).", "rev-vdW-DF2 forces in two fields along the normal in VASP, after a rough warm-up in PBEsol, 2 runs (72 to 74 atoms): 698 to 912 s each on 16 vCPUs (AMD EPYC, Intel Xeon).", "PBEsol relaxation in VASP, after a rough warm-up in PBEsol, 2 runs (72 to 74 atoms): 1,193 to 1,241 s each on 16 vCPUs (AMD EPYC).", "PBEsol force constants and dipole derivatives by finite differences in VASP, after a rough warm-up in PBEsol, 2 runs (72 to 74 atoms): 1,901 to 4,972 s each on 16 vCPUs (AMD EPYC, Intel Xeon).", "PBEsol Born charges by perturbation theory in VASP, after a rough warm-up in PBEsol, 2 runs (72 to 74 atoms): 6,305 to 12,497 s each on 16 vCPUs (AMD EPYC).", "PBEsol forces in two fields along the normal in VASP, after a rough warm-up in PBEsol, 2 runs (72 to 74 atoms): 661 to 754 s each on 16 vCPUs (AMD EPYC)."]}